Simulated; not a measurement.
{"formula": "TaVNi14", "space_group": "P4/mmm", "property": "magnetic ground state among collinear orders", "method": {"name": "r²SCAN", "program": "dft", "known_error": "On metals of V to Ni other than oxides and halides in our tests, it told rightly whether a magnet has a net moment or is an antiferromagnet in 82 of 96, made strong magnets' net moments 14% too large on average, and gave moments to 13 of 22 that have no magnetic order. Its competing phases and elements may have used any of our builds. Put on one zero, their energies agreed within 0.13 meV per atom in nine of ten, but about one magnetic run in fifty ended in another state."}, "notes": ["The moments are spins alone, and a site's is that within a sphere whose radius is about 0.4 of its atom's shortest bond.", "A label such as Ni1 counts that element's sites, in the structure's order.", "The values with spin–orbit coupling rest on a further run, with no atom moved and the spins started along c. All the others leave it out.", "Moments that are too large can reverse the polarisation's sign, as they do in iron.", "In our tests r²SCAN made most magnetic metals' net moments too large, a few by over half. A weak moment can be several times too large, and even a large one may not be real."], "caution": "Some of these results are doubtful; see the notes after them.", "values": {"magnetic_order": "ferrimagnetic", "kind_of_order_is_decided_in_this_method": true, "net_moment_μB_per_formula_unit": 4.7, "magnetisation_T": 0.31, "site_moments_μB": {"Ta": -0.06, "V": -0.49, "Ni1": 0.89, "Ni2": 0.93, "Ni3": [0.75, 0.67], "Ni4": 0.03, "Ni5": 0.33}, "spin_polarisation_at_fermi_level_percent": -81, "with_spin_orbit": {"sizes_of_spin_moments_μB": {"V": 0.51, "Ni": {"from": 0.01, "to": 0.91}}, "net_spin_moment_μB_per_formula_unit": 4.56}, "without_it_on_the_same_k_points": {"sizes_of_spin_moments_μB": {"V": 0.52, "Ni": {"from": 0.01, "to": 0.91}}, "net_spin_moment_μB_per_formula_unit": 4.58}, "list_of_orders": [{"order": "the ground state's order (spins opposed in all of the Ni5–V pairs at 2.49 Å)", "energy_meV_per_magnetic_atom": -4.4}, {"order": "no moments", "energy_meV_per_magnetic_atom": 69}]}, "structure": {"cell": {"a": 5.013, "c": 7.009}, "sites": [["Ta", "1a", 0, 0, 0], ["V", "1c", 0.5, 0.5, 0], ["Ni", "1b", 0, 0, 0.5], ["Ni", "1d", 0.5, 0.5, 0.5], ["Ni", "2e", 0, 0.5, 0.5], ["Ni", "2f", 0, 0.5, 0], ["Ni", "8r", 0.2536, 0.2536, 0.2542]], "relaxed_in": "r²SCAN", "starting_structure": "a calculated one from the Alexandria database"}, "ground_state": {"method": "r²SCAN", "program": "dft", "energy_above_hull_meV_per_atom": 31}, "notes_on_the_results": {"notes": ["By their coarse meshes of k-points, the list's energies can be several meV off.", "The polarisation is averaged over about 0.1 eV, and is negative since it favours the minority spin.", "Spins are parallel out to 2.51 Å, and opposed in all of the Ni2–V pairs at 3.50 Å and in none of the Ni1–Ni2 pairs at 3.54 Å. That leaves out the Ni atoms with smaller moments.", "This is the lowest state found from 73 collinear starts. The list's distances and energies, per magnetic atom, are from rougher runs with fewer k-points, on the structure relaxed from parallel spins. With the two compared states relaxed and with the full k-points, the lowest of them no longer lies lower. Some spins of a parallel start turned over by themselves, so there is no relaxed parallel state to compare with. The atoms that count as magnetic here are all of the V and 2/7 of the Ni."]}}